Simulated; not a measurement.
{"material": "amorphous SiO₂/largely crystalline HfO₂ with an oxide layer of 50% Mo and 50% Yb", "family": "dipole layers between amorphous silica and largely crystalline hafnia", "design": {"dopant": "Yb", "codopant": "Mo", "share": 50}, "added_cations_1e14_per_cm2": {"Mo": 3.63, "Yb": 3.63}, "method": "Learned potentials made this structure. NEP89 quenched the two films, and PET-MAD relaxed them, and then, with every mass set to 25 u, melted the middle of the stack at 5000 K, held it at 3200 K for 4.5 ps, cooled it to 1400 K in 9 ps and then to 100 K, and relaxed it. r²SCAN in VASP at 420 eV (PAW, Γ point, dipole correction) then relaxed it for up to 12 steps, towards 0.12 eV/Å. Atoms tagged 0 stayed where the potentials put them, and those tagged 2 moved as one body. A threshold shift is the vacuum step of a blank, which is the same stack with a layer of HfO₂, less this stack's. The learned potential is poor for open 4f shells, so it melted Lu in place of Yb, and only the DFT relaxation tells the two apart. There Yb is trivalent, with its 4f electrons held in the core, so their levels are left out of the gap. Our DFT code has no PAW file of Eu, Gd or Yb with 4f in the core, so VASP calculated these cells. The undoped ones are our DFT code's.", "check_against_measurements": "This method missed its check: for six elements, differences between mean shifts were 0.32 V off, where 0.25 was allowed and predicting no change gives 0.44. That supports a large change's direction, and not its size. The other quantities are unchecked. No measured shift was compared for Mo. No measured shift was compared for Yb.", "limits": "There is no silicon channel, gate metal or fixed charge, and the layer was put at the interface by hand. The potentials have no explicit long-range electrostatics. PET-MAD's energies favour large dipoles more than r²SCAN's do, so it probably exaggerates differences between layers. The slab's free faces can set its gap. The melt's height is fixed by an assumed volume for each oxide, which the added thickness mostly repeats.", "note": "This is one small glass. Its step scatters from glass to glass by 0.6 to 1.2 V, depending on the layer, so only the mean of many is a prediction. A state's shares are of its weight inside VASP's PAW spheres, and another division would give other shares.", "zero_of_the_shifts": "The blank only adds HfO₂ to HfO₂, which should shift nothing, yet its vacuum step lies 0.26 ± 0.05 V from that of the stack with no layer, for an unknown cause. So the zero of these shifts is unsure by about that much, and those from the blank were mostly more negative than the measured ones. This layer's mean shift is negative from the blank and positive from the stack with no layer, so the calculation doesn't show which way it moves a threshold.", "threshold_shift_of_all_cells_V": {"mean": -0.118, "standard_error": 0.078, "cells": 128, "mean_from_the_stack_with_no_layer": 0.147}, "r2SCAN": {"vacuum_step_hafnia_less_silica_eV": -1.284, "slab_gap_eV": 1.892, "highest_filled_state_shares": {"O": 0.94, "Si": 0.0, "Hf": 0.06, "Yb": 0.0, "Mo": 0.0}, "lowest_empty_state_shares": {"O": 0.22, "Si": 0.0, "Hf": 0.04, "Yb": 0.04, "Mo": 0.69}, "threshold_shift_V": -0.418, "largest_force_left_eV_per_angstrom": 0.468, "dopants": {"Mo": {"effective_coordination_number": 4.41, "oxygen_bond_angstrom": 1.816, "share_of_its_oxygens_on_Si": 0.12, "share_of_its_oxygens_on_Hf": 0.47}, "Yb": {"effective_coordination_number": 5.24, "oxygen_bond_angstrom": 2.176, "share_of_its_oxygens_on_Si": 0.36, "share_of_its_oxygens_on_Hf": 0.5}}, "Si_O_Si_bridges": 43, "oxygens_on_one_Si": 10, "O_O_bonds": 0}, "structure_from_the_learned_potentials": {"cell_angstrom": [10.5, 10.5, 30.0], "elements": "O O O O O Si Si Si Si O Si Si O O O O O O O O Si Si O O Si Si O O O O Si O O Si Si O O Si O O Si Si Si Si O Si O O O O O O Si Si O O O Si O O O O O Si O O O O O Si O O Hf O Hf Hf Hf Hf O O O O O O O O O O O Hf O O O O O O O O O O O O O O Hf Hf Hf O O O O O Hf Hf Hf O O O O O Hf Hf Hf Hf Hf Hf O Hf O Hf Hf O O O O O Hf Hf O O Hf O O O Yb O O O Mo Yb O O O Mo O O O O O Mo O O O O Mo Yb O Yb O O", "tags": "01101001111001001110010101100011110000111111101110000111000000000011100122111121112121122122212112121221121221212121121212212222112211112122211211111111111111111111111111", "positions_angstrom": [[1.5, 6.109, 8.692], [9.546, 9.71, 11.915], [5.478, 9.712, 16.614], [9.453, 1.032, 5.365], [5.388, 7.327, 14.756], [4.208, 8.184, 6.37], [9.647, 2.476, 6.16], [2.281, 7.83, 13.623], [10.263, 8.254, 12.032], [4.233, 9.51, 10.961], [8.023, 4.669, 9.547], [3.072, 6.487, 8.558], [7.533, 4.379, 8.061], [10.406, 4.568, 14.936], [8.498, 3.562, 5.746], [2.8, 2.696, 7.684], [2.191, 1.32, 9.963], [0.375, 1.645, 11.738], [5.723, 7.395, 11.629], [9.347, 2.106, 7.723], [7.524, 4.675, 6.474], [2.958, 5.139, 17.65], [7.769, 8.031, 7.803], [2.951, 3.063, 11.655], [6.704, 9.218, 7.833], [10.493, 6.61, 9.087], [1.134, 8.752, 12.855], [3.265, 4.152, 5.599], [8.193, 6.123, 6.09], [9.105, 8.671, 5.563], [2.04, 1.694, 11.543], [5.703, 2.679, 12.137], [9.257, 0.648, 9.846], [6.972, 2.134, 11.302], [9.963, 10.041, 5.876], [0.976, 9.902, 5.357], [5.645, 8.907, 6.648], [2.952, 1.328, 8.548], [6.328, 0.836, 10.56], [4.208, 4.115, 13.741], [6.149, 5.797, 11.447], [4.214, 7.885, 11.207], [9.526, 0.776, 11.432], [4.372, 3.666, 12.223], [9.536, 5.322, 9.454], [2.338, 2.895, 6.127], [4.053, 1.583, 18.157], [3.634, 6.974, 10.008], [7.064, 5.824, 10.12], [3.351, 7.867, 7.723], [0.69, 3.065, 5.995], [9.98, 10.101, 7.498], [4.397, 5.188, 6.238], [5.203, 10.364, 9.946], [5.936, 9.118, 9.231], [4.814, 4.896, 11.251], [5.934, 4.643, 6.034], [2.359, 10.478, 5.972], [3.961, 5.355, 7.806], [3.424, 9.337, 5.55], [2.252, 0.192, 7.604], [2.692, 1.472, 5.377], [4.458, 0.77, 8.812], [8.807, 7.499, 6.696], [10.143, 7.243, 7.56], [4.354, 6.725, 5.623], [10.477, 7.558, 10.511], [8.244, 1.513, 12.132], [7.695, 3.294, 10.379], [9.003, 0.622, 8.28], [7.481, 0.161, 7.85], [3.342, 7.485, 12.5], [3.924, 5.007, 24.215], [5.074, 3.256, 24.639], [8.174, 8.553, 20.519], [5.581, 3.252, 19.057], [0.131, 6.805, 19.09], [2.811, 1.56, 20.6], [10.324, 3.266, 24.643], [3.948, 10.325, 20.426], [1.692, 5.307, 18.688], [6.704, 1.577, 18.963], [2.632, 3.264, 24.59], [7.935, 0.699, 16.201], [5.394, 5.007, 22.826], [8.629, 3.333, 16.544], [9.372, 6.703, 20.695], [5.393, 8.509, 22.823], [10.32, 10.265, 24.638], [5.562, 6.82, 19.355], [7.878, 10.263, 24.589], [7.92, 8.513, 22.632], [5.395, 1.51, 22.82], [4.053, 3.144, 20.375], [2.629, 10.261, 24.586], [9.178, 3.22, 20.319], [3.065, 3.694, 16.946], [2.673, 1.516, 22.631], [10.305, 1.111, 15.089], [2.671, 8.514, 22.626], [2.559, 0.737, 12.708], [5.071, 10.26, 24.636], [5.068, 6.758, 24.638], [6.79, 10.258, 20.971], [7.514, 5.215, 17.105], [1.259, 10.266, 23.113], [2.93, 8.478, 20.437], [7.922, 5.012, 22.634], [10.32, 6.762, 24.639], [6.726, 4.973, 19.12], [7.877, 6.766, 24.589], [9.304, 10.425, 20.573], [6.512, 3.26, 23.114], [8.052, 1.591, 20.532], [1.262, 3.266, 23.115], [6.824, 6.769, 20.991], [3.16, 6.324, 16.618], [7.924, 1.515, 22.632], [1.474, 10.209, 20.987], [7.881, 3.263, 24.59], [2.767, 4.991, 20.552], [3.921, 8.509, 24.212], [9.172, 8.512, 24.217], [8.259, 4.963, 20.502], [6.508, 6.759, 23.114], [9.175, 5.012, 24.218], [2.627, 6.764, 24.582], [3.927, 1.509, 24.214], [1.48, 6.662, 20.887], [0.312, 10.145, 19.265], [6.51, 10.261, 23.113], [0.143, 8.514, 22.827], [1.72, 0.061, 16.908], [6.689, 3.255, 20.96], [9.605, 0.945, 18.085], [1.516, 8.465, 19.006], [9.175, 1.515, 24.218], [4.506, 7.77, 16.336], [0.145, 1.518, 22.827], [2.672, 5.009, 22.629], [1.257, 6.763, 23.11], [9.547, 8.529, 18.913], [9.04, 5.554, 18.442], [0.143, 5.014, 22.825], [7.197, 7.229, 13.763], [5.674, 1.421, 14.741], [7.1, 9.491, 14.106], [1.635, 3.322, 21.04], [10.249, 6.232, 14.989], [1.773, 0.137, 14.478], [4.162, 5.113, 18.808], [6.998, 5.456, 12.743], [1.414, 6.569, 14.134], [6.553, 0.054, 15.373], [4.038, 6.749, 20.755], [0.175, 6.768, 16.594], [1.584, 1.37, 19.036], [4.244, 8.299, 18.682], [0.786, 2.661, 16.991], [9.67, 1.904, 16.562], [6.807, 8.462, 19.095], [6.018, 6.649, 17.272], [9.484, 7.325, 13.167], [3.019, 1.617, 15.492], [2.422, 1.653, 17.259], [4.611, 3.184, 15.459], [6.022, 3.773, 17.0], [5.549, 10.181, 19.031], [8.297, 6.244, 15.414], [2.842, 8.734, 14.856]]}, "structure_after_r2SCAN": {"cell_angstrom": [10.5, 10.5, 30.0], "elements": "O O O O O Si Si Si Si O Si Si O O O O O O O O Si Si O O Si Si O O O O Si O O Si Si O O Si O O Si Si Si Si O Si O O O O O O Si Si O O O Si O O O O O Si O O O O O Si O O Hf O Hf Hf Hf Hf O O O O O O O O O O O Hf O O O O O O O O O O O O O O Hf Hf Hf O O O O O Hf Hf Hf O O O O O Hf Hf Hf Hf Hf Hf O Hf O Hf Hf O O O O O Hf Hf O O Hf O O O Yb O O O Mo Yb O O O Mo O O O O O Mo O O O O Mo Yb O Yb O O", "tags": "01101001111001001110010101100011110000111111101110000111000000000011100122111121112121122122212112121221121221212121121212212222112211112122211211111111111111111111111111", "positions_angstrom": [[1.5, 6.109, 8.692], [9.593, 9.751, 11.899], [5.463, 9.71, 16.426], [9.453, 1.032, 5.365], [5.432, 7.722, 14.522], [4.208, 8.184, 6.37], [9.647, 2.476, 6.16], [2.26, 7.738, 13.532], [10.268, 8.279, 11.946], [4.253, 9.524, 10.973], [8.049, 4.665, 9.534], [3.072, 6.487, 8.558], [7.533, 4.379, 8.061], [10.326, 4.461, 14.631], [8.498, 3.562, 5.746], [2.8, 2.696, 7.684], [2.167, 1.281, 9.947], [0.34, 1.72, 11.68], [5.749, 7.39, 11.576], [9.347, 2.106, 7.723], [7.524, 4.675, 6.474], [2.937, 5.064, 17.271], [7.769, 8.031, 7.803], [2.922, 3.077, 11.555], [6.704, 9.218, 7.833], [10.497, 6.61, 9.062], [1.146, 8.719, 12.782], [3.265, 4.152, 5.599], [8.193, 6.123, 6.09], [9.105, 8.671, 5.563], [1.998, 1.717, 11.506], [5.676, 2.712, 12.026], [9.234, 0.649, 9.844], [6.978, 2.145, 11.263], [9.963, 10.041, 5.876], [0.976, 9.902, 5.357], [5.645, 8.907, 6.648], [2.952, 1.328, 8.548], [6.349, 0.831, 10.54], [4.168, 4.047, 13.659], [6.129, 5.779, 11.387], [4.239, 7.897, 11.18], [9.514, 0.813, 11.422], [4.336, 3.678, 12.116], [9.556, 5.317, 9.438], [2.338, 2.895, 6.127], [3.896, 1.645, 18.033], [3.645, 6.995, 9.988], [7.087, 5.822, 10.097], [3.351, 7.867, 7.723], [0.69, 3.065, 5.995], [9.98, 10.101, 7.498], [4.397, 5.188, 6.238], [5.21, 10.371, 9.942], [5.935, 9.118, 9.23], [4.774, 4.922, 11.164], [5.934, 4.643, 6.034], [2.359, 10.478, 5.972], [3.961, 5.355, 7.806], [3.424, 9.337, 5.55], [2.252, 0.192, 7.604], [2.692, 1.472, 5.377], [4.458, 0.77, 8.812], [8.807, 7.499, 6.696], [10.143, 7.243, 7.56], [4.354, 6.725, 5.623], [10.474, 7.596, 10.441], [8.225, 1.527, 12.127], [7.738, 3.29, 10.36], [9.003, 0.622, 8.28], [7.481, 0.161, 7.85], [3.372, 7.455, 12.457], [3.94, 4.92, 23.798], [5.09, 3.169, 24.222], [8.197, 8.479, 20.122], [5.552, 3.18, 18.778], [0.113, 6.731, 18.685], [2.866, 1.508, 20.205], [10.34, 3.179, 24.226], [3.925, 10.233, 20.052], [1.67, 5.242, 18.299], [6.652, 1.497, 18.623], [2.648, 3.177, 24.173], [7.814, 0.716, 15.978], [5.41, 4.92, 22.409], [8.539, 3.303, 16.214], [9.371, 6.642, 20.295], [5.409, 8.422, 22.406], [10.336, 10.178, 24.221], [5.557, 6.726, 19.002], [7.895, 10.176, 24.172], [7.937, 8.426, 22.215], [5.411, 1.423, 22.404], [4.081, 3.131, 20.166], [2.645, 10.174, 24.169], [9.168, 3.159, 19.938], [2.978, 3.595, 16.578], [2.689, 1.429, 22.214], [10.163, 1.044, 14.813], [2.687, 8.427, 22.209], [2.479, 0.781, 12.704], [5.087, 10.172, 24.219], [5.085, 6.67, 24.221], [6.811, 10.174, 20.579], [7.43, 5.123, 16.79], [1.275, 10.178, 22.696], [2.899, 8.395, 20.049], [7.938, 4.924, 22.217], [10.336, 6.675, 24.222], [6.684, 4.894, 18.776], [7.893, 6.679, 24.172], [9.306, 10.325, 20.158], [6.529, 3.173, 22.697], [8.096, 1.5, 20.109], [1.279, 3.179, 22.698], [6.828, 6.669, 20.607], [3.192, 6.229, 16.234], [7.94, 1.428, 22.216], [1.466, 10.099, 20.552], [7.897, 3.176, 24.174], [2.748, 4.911, 20.169], [3.938, 8.422, 23.795], [9.188, 8.425, 23.8], [8.257, 4.896, 20.117], [6.525, 6.672, 22.697], [9.191, 4.925, 23.801], [2.644, 6.677, 24.165], [3.943, 1.422, 23.797], [1.481, 6.593, 20.498], [0.322, 10.052, 18.824], [6.526, 10.174, 22.696], [0.16, 8.427, 22.41], [1.376, 0.08, 16.743], [6.715, 3.17, 20.575], [9.484, 1.017, 17.866], [1.508, 8.367, 18.598], [9.192, 1.428, 23.801], [4.45, 7.778, 16.131], [0.161, 1.431, 22.41], [2.689, 4.922, 22.212], [1.274, 6.676, 22.694], [9.543, 8.459, 18.497], [8.976, 5.487, 18.081], [0.159, 4.926, 22.408], [7.208, 7.252, 13.605], [5.631, 1.193, 14.365], [7.378, 9.453, 13.891], [1.639, 3.244, 20.63], [10.2, 6.127, 14.734], [1.628, 0.002, 14.39], [4.123, 4.977, 18.44], [6.935, 5.407, 12.701], [1.374, 6.449, 13.892], [6.553, -0.094, 15.099], [4.028, 6.67, 20.358], [0.17, 6.649, 16.338], [1.469, 1.396, 18.754], [4.228, 8.218, 18.309], [0.683, 2.693, 16.66], [9.553, 1.866, 16.282], [6.795, 8.356, 18.737], [5.947, 6.546, 16.924], [9.473, 7.31, 13.025], [3.037, 1.32, 15.423], [2.256, 1.705, 17.055], [4.609, 2.935, 15.247], [5.959, 3.651, 16.696], [5.572, 10.099, 18.725], [8.272, 6.193, 15.189], [2.747, 8.628, 14.803]]}, "run_times": ["melt and quench of 2 cells with the learned potential PET-MAD, 64 runs (170 atoms): 2,215 to 4,688 s each on 4 vCPUs (AMD EPYC, Intel Xeon).", "r²SCAN relaxation in VASP, 128 runs (170 atoms): 1,305 to 7,396 s each on 16 vCPUs (AMD EPYC, Intel Xeon).", "HSE06 single point in VASP, 4 runs (170 atoms): 1,923 to 3,424 s each on 16 vCPUs (AMD EPYC, Intel Xeon)."]}